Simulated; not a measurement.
{"formula": "PbMoO4", "space_group": "I4_1/a", "property": "an insulator's quasiparticle gap, as photoemission measures it", "method": {"name": "G₀W₀, starting from the crystal as relaxed in r²SCAN", "program": "dft", "settings": {"start": "PBE"}, "as_run": ["G₀W₀ from PBE, by the DFT code, on the structure that r²SCAN relaxed in the DFT code, with the screening's full dependence on frequency and without spin–orbit coupling or phonons."], "by_quantity": ["band gap, least direct gap: G₀W₀ from PBE"], "in_general": "One step of many-body perturbation theory corrects a starting functional's band edges for screened exchange and correlation. Excitons, phonons and spin–orbit coupling, which usually lower absorption edges, are left out. Started from r²SCAN it averaged 0.1 eV above 24 simple solids' measured gaps, and started from HSE06 0.3, scattering by 0.2. From r²SCAN, shallow filled d levels left gaps too narrow, by 1.4 eV in CuCl and 0.5 in ZnO, probably partly because our basis is incomplete. The DFT code calculates the quasiparticle levels. Our own scripts extrapolate them in plane waves and k-points, interpolate the corrections onto the crystal's denser bands, and for heavy atoms may estimate spin–orbit coupling from its effect in r²SCAN.", "caveats": ["One step of GW depends on its start. From PBE it usually leaves gaps too narrow, most with shallow filled d levels, or where it more than doubles PBE's gap."]}, "notes": ["G₀W₀ from PBE, by the DFT code, on the structure that r²SCAN relaxed in the DFT code, with the screening's full dependence on frequency and without spin–orbit coupling or phonons."], "caution": "Some of these results are doubtful; see the notes after them.", "values": {"band_gap_by_G₀W₀_from_PBE_in_eV": 4.3, "least_direct_gap_by_G₀W₀_from_PBE_in_eV": 4.4, "excess_of_the_least_direct_gap_over_the_band_gap_by_G₀W₀_from_PBE_in_eV": 0.1}, "structure": {"origin_choice": 2, "cell": {"a": 5.455, "c": 12.067}, "sites": [["Pb", "4a", 0, 0.25, 0.125], ["Mo", "4b", 0, 0.25, 0.625], ["O", "16f", 0.1385, 0.0165, 0.7063]], "relaxed_in": "r²SCAN", "starting_structure": "a measured one from the Crystallography Open Database"}, "notes_on_the_results": {"notes": ["Band gap by G₀W₀: 4.30 eV, indirect, from a point near k = (0.34, 0.4, 0) to the zone-boundary point k = (0.5, 0, 0.5). The least direct gap is 4.40 eV, at a point near k = (0.47, 0.01, 0). Here k is in the reciprocal axes of the conventional cell.", "In PBE, G₀W₀'s two edge states lie 2.73 eV apart. With bare exact exchange in place of PBE's exchange and correlation they would lie 11.3 eV apart, so screening takes back 7.0 eV. The quasiparticles' weights Z are 0.76 at the top and 0.77 at the bottom.", "Convergence: 64 k-points, with the screening and the empty bands cut off at 100 eV, give an unconverged 4.13 eV. Extrapolating the mesh, from 27 and 64 points, changes that by 0.00 eV. Extrapolating the basis, by runs with harder PAW files and cutoffs of up to 260 eV on a coarser mesh, and by a remainder that is fitted to higher cutoffs in small cells, changes it by +0.16 eV. An edge lies between the mesh's points, where the correction is interpolated. The numerical error is about ±0.07 eV, mostly from the basis.", "Spin–orbit coupling narrows r²SCAN's gap by 0.14 eV."], "on_the_method": {"caveats": ["An edge lies between the mesh's points, where the correction is interpolated. The numerical error is about ±0.07 eV, mostly from the basis."], "uncertainty_of_the_calculation": {"band gap": "0.07 eV"}}}, "run_times": {"this_calculation": ["G₀W₀@PBE quasiparticle energies with their ground state, 4 runs (12 atoms): from 31 s (4 k-points, 460 bands, 100 eV screening cutoff) to 3.4 min (3×3×3 k-mesh, 460 bands, 100 eV screening cutoff) on 4 vCPUs (Intel Xeon), summing to 8.3 min.", "G₀W₀@PBE quasiparticle energies with their ground state, 2 runs (12 atoms): 2.5 min (4 k-points, 1,769 bands, 260 eV screening cutoff) and 20 min (4×4×4 k-mesh, 460 bands, 100 eV screening cutoff) on 16 vCPUs (AMD EPYC).", "r²SCAN single point with band energies, 2 runs (12 atoms, 75 k-points): 5 s (bands at 12 k-points) and 12 s (bands at 4 k-points) on 4 vCPUs (Intel Xeon).", "r²SCAN+SOC single point with band energies (12 atoms, 75 k-points, with a search for the band edges over many further k-points): 3.7 min on 16 vCPUs (Intel Xeon).", "Together these used 7.5 vCPU-hours."]}}